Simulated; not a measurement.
{"formula": "Sc3SiSe", "space_group": "P2_1/m", "property": "electric field gradients and quadrupole couplings", "method": {"name": "r²SCAN", "program": "dft", "known_error": "In our tests on 74 crystals, none a known magnet or with a U, 83 quadrupole couplings lay typically 10% from the measured ones, but small ones can be far off, and in four salts with nearly degenerate d orbitals Fe's Mössbauer splittings were mostly 1.6 to 3 times too large."}, "notes": ["The gradients are for atoms at rest. Vzz is the tensor's principal value of largest size. A coupling is the size of eQVzz/h, for the isotope's tabulated quadrupole moment Q (Stone, IAEA, INDC(NDS)-0833, 2021). A site's number counts its element's sites in the structure's order.", "The gradients are those of the magnetic state, whose order, uneven filling of the orbitals or slight distortion can give a site a gradient or an asymmetry that the structure's symmetry forbids. Where it makes a site's atoms differ, the largest is given. An NQR line leaves out the hyperfine field of that order, which would split it."], "caution": "Some of these results are doubtful; see the notes after them.", "structure": {"cell": {"a": 7.624, "b": 3.786, "c": 7.644, "beta": 95.09}, "sites": [["Sc", "2e", 0.1085, 0.25, 0.371], ["Sc", "2e", 0.6176, 0.25, 0.3311], ["Sc", "2e", 0.8444, 0.25, 0.9878], ["Si", "2e", 0.1364, 0.25, 0.7488], ["Se", "2e", 0.6397, 0.25, 0.6826]], "relaxed_in": "r²SCAN", "starting_structure": "a calculated one from the Alexandria database"}, "values": {"sites": {"Sc1": {"Vzz_1e21_V_per_m2": -2.19, "asymmetry": 0.28, "Vzz_axis": "towards a neighbouring Si", "isotope": "45Sc", "quadrupole_coupling_size_MHz": 11.7, "highest_NQR_line_MHz": 2.48}, "Sc2": {"Vzz_1e21_V_per_m2": 3.74, "asymmetry": 0.27, "Vzz_axis": "at 19° to its shortest bond (to Se)", "isotope": "45Sc", "quadrupole_coupling_size_MHz": 19.9, "highest_NQR_line_MHz": 4.23}, "Sc3": {"Vzz_1e21_V_per_m2": 4.25, "asymmetry": 0.44, "Vzz_axis": "along a", "isotope": "45Sc", "quadrupole_coupling_size_MHz": 22.6, "highest_NQR_line_MHz": 4.75}, "Si": {"Vzz_1e21_V_per_m2": -1.3, "asymmetry": 0.63}, "Se": {"Vzz_1e21_V_per_m2": 1.02, "asymmetry": 0.94}}}, "ground_state": {"method": "r²SCAN", "program": "dft", "energy_above_hull_meV_per_atom": 102, "magnetic_order": "ferromagnetic", "kind_of_order_is_decided_in_this_method": false}, "notes_on_the_results": {"notes": ["At Si and Se, a coarser mesh of k-points may change the gradient by up to a quarter, or by 0.04 × 10²¹ V/m² where it is small.", "Where the asymmetry is near 1, Vzz's sign and axis say little.", "The remaining notes are on the crystal's structure and ground state.", "The magnetic order is undecided, since the lowest states are too close to rank with confidence. DFT often gives a metal weak moments that the real one lacks, so this one's may not be real."]}, "run_times": {"this_property": ["r²SCAN single point with electric field gradients, 2 runs (10 atoms, spin-polarised): 77 s (882 k-points) and 3.1 min (1,782 k-points) on 16 vCPUs (AMD EPYC)."]}}